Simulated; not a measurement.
{"formula": "SnS2", "space_group": "R-3m", "property": "point defect", "of": {"defect": "Nb on Sn's site", "site": ["Sn", "6c", 0, 0, 0.4445]}, "method": {"name": "HSE06 supercell at one k-point, with the atoms held where r²SCAN+rVV10 left them after a search in PBEsol, and corrected for its size, with a higher spin's energy counted from its closed shell's by a second code", "program": "VASP 6.6.1, with our DFT code for the band gap and the permittivities, our DFT code for the energy of a higher spin against its closed shell, and pydefect 0.10.1 for the correction", "known_error": "Twenty donors' levels were 0.13 eV from measured ones on average, but the eight deeper than 0.1 eV were 0.3 off and the worst 1.2. None of those checks against measurement had a state whose energy was counted from its closed shell's by a second code, as one is here."}, "notes": ["Charges from +1 to −1 were calculated, in a supercell of 63 atoms whose images lie 9.7 Å apart. There, at one mean-value k-point, away from Γ, VASP relaxed twelve defect structures with PBEsol, and then, with r²SCAN+rVV10, the best at each charge that the defect held. A relaxation stops, often at its first step in the second functional, once it is predicted to gain under 4 meV more in the first or 8 meV in the second, and that gain is counted. One that runs out of steps may have up to 50 meV left. The size correction (after Kumagai and Oba) uses a static permittivity of 5.6 to 16.9 by axis. Of two sites it is on the one that is lowest at a charge of +1, by 0.01 eV in PBEsol. Its other charges were started only there, and on another site its levels may differ.", "Where Nb has a partly filled d or f shell, its levels are less sure, since its structures and spins come from semilocal functionals, and a hybrid too can misplace such a shell.", "The remaining notes are on the crystal's structure and ground state.", "The gap in r²SCAN+rVV10 is typically 20 to 30% too narrow, by our tests."], "structure": {"cell": {"a": 3.661, "c": 53.699}, "sites": [["Sn", "3a", 0, 0, 0], ["Sn", "6c", 0, 0, 0.4445], ["S", "6c", 0, 0, 0.1385], ["S", "6c", 0, 0, 0.2494], ["S", "6c", 0, 0, 0.3606]], "relaxed_in": "r²SCAN+rVV10", "starting_structure": "a calculated one from the Materials Cloud three-dimensional crystals database, as copied in the data set Massive Atomic Diversity"}, "values": {"host_band_gap_eV": 2.27, "stable_charges": [1, 0, -1], "transition_levels": [{"charges": "+1/0", "above_valence_band_eV": 1.08, "below_conduction_band_eV": 1.19}, {"charges": "0/-1", "above_valence_band_eV": 1.91, "below_conduction_band_eV": 0.36}]}, "ground_state": {"method": "r²SCAN+rVV10", "program": "our DFT code", "energy_above_hull_meV_per_atom": 0, "magnetic_order": "none"}, "notes_on_the_results": {"notes": ["VASP then ran HSE06 on three of the defect's structures and on the perfect cell, with the atoms held. Those are the states that were stable in r²SCAN or might become so, with any other spin that lay lowest in PBEsol but that neither of the two could hold, and the hybrid hasn't tested any other charge. The valence-band top is the perfect cell's highest level, moved by r²SCAN's step from its k-point to the true top, and the gap of 2.3 eV is HSE06's by our DFT code. These values leave out spin–orbit coupling, which hardly changes the ground state's gap.", "As the Fermi level rises through the gap, the defect's charge goes from +1 to 0, then −1. (+1/0) lies 1.08 eV above the valence-band top and 1.19 eV below the conduction-band bottom. (0/−1) lies 1.91 eV above the valence-band top and 0.36 eV below the conduction-band bottom.", "At a charge of +1, it has 6 S at 2.33 to 2.73 Å, where Sn had 6 S at 2.57 Å, and lies 0.5 Å off the site. At a charge of 0, with one unpaired electron and 66% of the atoms' spin on one Nb, it has 6 S at 2.39 to 2.71 Å, where Sn had 6 S at 2.57 Å, and lies 0.3 Å off the site. At a charge of −1, with two unpaired electrons and 63% of the atoms' spin on one Nb, it has 6 S at 2.51 to 2.55 Å, where Sn had 6 S at 2.57 Å.", "Where a closed shell's last filled and first empty orbitals lay close in energy and were at least partly localised, our DFT code relaxed it in r²SCAN+rVV10 both without spin and as a triplet. For the charge of −1, where they lay 0.19 eV apart, the triplet was then relaxed in VASP too, and there it lies 0.14 eV lower than the closed shell, and so takes its place. So the spin at −1 is unsure in r²SCAN+rVV10. Our DFT code then ran HSE06 on both spins, each held at its own structure in r²SCAN+rVV10. The higher spin's energy is VASP's for the closed shell plus our DFT code's difference, and its atoms' spins are our DFT code's, by Hirshfeld's partition. In HSE06 the triplet at −1 is 0.31 eV lower than the closed shell, and takes its place. No state with opposed spins and no net moment was sought.", "Each charge's spin was chosen at a k-point that splits degenerate levels, and in PBEsol unless another came close there or a triplet was run as above, so a higher one may be the true one. Only the nearest neighbours are listed, so longer bonds may be left out."]}, "run_times": {"this_property": ["Our DFT code, r²SCAN single point, 2 runs (9 atoms): 4 s (49 k-points) and 8 s (200 k-points) on 4 vCPUs (AMD EPYC).", "Our DFT code, r²SCAN single point with band energies, 3 runs (9 atoms): from 6 s (49 k-points, bands at 28 k-points) to 8 s (49 k-points, bands at 39 k-points) on 4 vCPUs (AMD EPYC), summing to 21 s.", "Our DFT code, HSE06 single point with band energies (9 atoms, 49 k-points, bands at 2 k-points): 26 s on 16 vCPUs (AMD EPYC).", "Our DFT code, r²SCAN DFPT Γ-point phonons, permittivity and Born charges with their ground state (9 atoms, 100 k-points, further k-points of its own for the field's response): 23 s on 16 vCPUs (AMD EPYC).", "pydefect, finite-size charge corrections, 16 runs: 2 to 5 s each on 4 vCPUs, summing to 49 s.", "Our DFT code, r²SCAN+rVV10 relaxation of a supercell's atoms, to compare its spins, 2 runs (63 atoms, 1 k-point): 79 s (5 steps) and 6.2 min (spin-polarised, 9 steps) on 4 vCPUs (Intel Xeon).", "Our DFT code, HSE06 single point of a supercell, to compare its spins, 2 runs (63 atoms, 1 k-point): 90 s and 3.2 min (spin-polarised) on 4 vCPUs (Intel Xeon).", "Its runs, timed or not, include those on the perfect crystal, and the semilocal search for the defect's structures."]}}